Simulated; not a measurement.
{"formula": "K4MnBr6", "space_group": "R-3c", "property": "relaxed structure and formation energy", "method": {"name": "r²SCAN+U+rVV10 (U = 1.7 eV on Mn)", "program": "dft", "known_error": "On oxides and halides with a U in our tests, it missed measured formation enthalpies by 0.03 eV per atom and volumes by 2% on average. Its competing phases and elements may have used one too. Put on one zero, their energies agreed within 0.13 meV per atom in nine of ten, but about one magnetic run in fifty ended in another state."}, "notes": ["A learned potential took the relaxation's first steps, and DFT finished it. No distortion of lower symmetry was looked for, except any that an order of spins or orbitals brings, so the crystal may be unstable against one.", "The hull is built from a list of measured and predicted phases of these elements, in the same method. Most of those were relaxed by a learned potential and then loosely by DFT, which in a few left the potential's cell as it was.", "The energies of the metals with a U, and of O₂, F₂ and Cl₂, each have a shift that is fitted to measured formation enthalpies.", "A label such as K1 counts that element's sites, in the structure's order.", "The formation energy is relative to bcc K, Mn's fitted energy and solid Br₂.", "Our list of phases has no other structure of this formula, so none was compared.", "In our tests on five chlorides and bromides, the gap in r²SCAN with a U was up to 1.5 eV too narrow.", "r²SCAN+U+rVV10 can choose the wrong magnetic order, or give one to a crystal that really has none."], "caution": "Some of these results are doubtful; see the notes after them.", "structure": {"cell": {"a": 12.509, "c": 15.452}, "sites": [["K", "6a", 0, 0, 0.25], ["K", "18e", 0.3793, 0, 0.25], ["Mn", "6b", 0, 0, 0], ["Br", "36f", 0.0327, 0.1916, 0.3985]], "relaxed_in": "r²SCAN+U+rVV10 (U = 1.7 eV on Mn)", "before_relaxation": {"source": "a calculated one from the Materials Project", "space_group": "R-3c", "cell": {"a": 12.651, "c": 15.613}, "sites": [["K", "6a", 0, 0, 0.25], ["K", "18e", 0.3783, 0, 0.25], ["Mn", "6b", 0, 0, 0], ["Br", "36f", 0.0315, 0.1893, 0.3996]]}}, "values": {"formation_energy_eV_per_atom": -1.795, "energy_above_hull_meV_per_atom": 0, "band_gap_eV": 4.15, "gap_is_direct": false, "least_direct_gap_eV": 4.36, "density_g_per_cm3": 3.29, "volume_Å3_per_atom": 31.73, "magnetic_order": "antiferromagnetic", "kind_of_order_is_decided_in_this_method": false, "net_moment_μB_per_formula_unit": 0.0, "dimensions_of_bonding": 3, "is_polar": false, "nearest_neighbours_Å": {"Mn–Br": 2.72, "K–Br": 3.19}, "neighbours": {"K1": "6 Br at 3.19 Å [distorted KBr₆ trigonal prism]", "K2": "8 Br at 3.32 to 3.48 Å", "Mn": "6 Br at 2.72 Å [MnBr₆ octahedron]", "Br": "1 Mn at 2.72 Å and 5 K at 3.19 to 3.48 Å"}, "shortest_distances_of_other_pairs_Å": {"K–Mn": 3.86}, "lowest_mixture_of_other_formulas": [{"formula": "KBr", "space_group": "Fm-3m", "share_of_atoms": 0.545, "formation_energy_eV_per_atom": -1.979, "structure_is_from": "the Materials Project"}, {"formula": "KMnBr3", "space_group": "Pnma", "share_of_atoms": 0.455, "formation_energy_eV_per_atom": -1.572, "structure_is_from": "the Materials Project"}], "energy_above_that_mixture_meV_per_atom": -1}, "measured": ["Measured: density 3.18 g/cm³ (K4CdCl6 type, powder, 298 K, pycnometry and X-ray)."], "notes_on_the_results": {"notes": ["The relaxed crystal is itself among the listed phases, one from the Materials Project, and the Materials Project or the COD lists a sample in its space group.", "The magnetic order is undecided, since the lowest states are too close to rank with confidence. The spins lie 7.7 Å or more apart and hardly couple, so they would be paramagnetic at all but the lowest temperatures.", "The gap depends on the order: in r²SCAN+U+rVV10 and on the same k-points, another state, with a net moment of 5.0 μB per formula unit, has a gap that is 0.19 eV narrower.", "Occupations of the d shells' natural orbitals, out of 1 for each spin, with U = 1.7 eV on Mn: Mn, majority 1.00 × 5 and minority 0.10 × 2, 0.02 × 3.", "The band gap is indirect, from the zone-boundary point k = (0, 0, 1.5) to Γ. The least direct gap lies at the zone-boundary point k = (0, 0, 1.5). Here k is in the reciprocal axes of the conventional cell."]}, "run_times": {"relaxation_and_ground_state": ["r²SCAN+U+rVV10 single point, 8 runs (spin-polarised): from 8 s (22 atoms, 3×3×3 k-mesh, light settings) to 24 s (44 atoms, 8 k-points, light settings) on 16 vCPUs (AMD EPYC), summing to 2.0 min.", "r²SCAN+U+rVV10 single point (22 atoms, 16 k-points, spin-polarised, light settings): 26 s on 4 vCPUs (AMD EPYC).", "r²SCAN+U+rVV10 relaxation (22 atoms, 3×3×3 k-mesh, spin-polarised, 5 steps): 17 s on 16 vCPUs (AMD EPYC).", "r²SCAN+U+rVV10 single point with band energies, 2 runs (22 atoms, 54 k-points, spin-polarised): 19 s (bands at 27 k-points) and 31 s (bands at 34 k-points) on 16 vCPUs (AMD EPYC).", "Together these used 52 vCPU-minutes."]}}